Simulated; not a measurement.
{"formula": "Pr2O3", "space_group": "Ia-3", "property": "infrared spectrum", "method": {"name": "r²SCAN, from the harmonic vibrations at Γ and the Born charges", "program": "our DFT code", "known_error": "In our tests of r²SCAN on 200 measured infrared and Raman lines of 41 crystals, half of the frequencies were within 1.6% and nine in ten within 7%, soft ones worst, but no intensity was compared with a measurement; none of those tests used our PAW files with 4f in the core."}, "notes": ["By symmetry, the optical modes are 4Ag + 4Eg + 14Tg, seen in Raman spectra alone; 16Tu, seen in infrared spectra alone; and 5Au + 5Eu, seen in neither.", "Only a few kinds of bond are examined in naming a mode's motion, so it may also stretch others.", "The lines are at their harmonic, transverse frequencies. Stability away from Γ wasn't calculated. Intensities are areas, averaged over directions and for a mole of the formula as it's written. A relative one has the largest as 100, and is null where symmetry forbids the line. Only the main shares of the kinetic energy are given.", "The remaining notes are on the crystal's structure and ground state.", "Pr is calculated as trivalent, with its 4f electrons held in the core, so their moment and levels are left out. Its PAW file is pslibrary's, regenerated with an added f projector that was set by agreement with VASP.", "Pr's filled 4f level can really lie above the anions' bands, and narrow the gap greatly.", "The gap in r²SCAN is usually too narrow, unless a real 4f level lies inside it."], "values": {"infrared_active_lines": 16, "strongest_line_cm-1": 249, "its_intensity_km_per_mol": 1811, "total_intensity_km_per_mol": 4380, "highest_polar_longitudinal_frequency_cm-1": 559, "lines": [{"frequency_cm-1": 77, "symmetry": "Au", "relative_intensity": null, "raman_active": false, "kinetic_energy": "Pr 95%"}, {"frequency_cm-1": 83, "symmetry": "Tu", "relative_intensity": 0, "raman_active": false, "kinetic_energy": "Pr 93%"}, {"frequency_cm-1": 92, "symmetry": "Eu", "relative_intensity": null, "raman_active": false, "kinetic_energy": "Pr 94%"}, {"frequency_cm-1": 94, "symmetry": "Tg", "relative_intensity": null, "raman_active": true, "kinetic_energy": "Pr 93%"}, {"frequency_cm-1": 98, "symmetry": "Tg", "relative_intensity": null, "raman_active": true, "kinetic_energy": "Pr 95%"}, {"frequency_cm-1": 114, "symmetry": "Tu", "relative_intensity": 0, "raman_active": false, "kinetic_energy": "Pr 96%"}, {"frequency_cm-1": 118, "symmetry": "Ag", "relative_intensity": null, "raman_active": true, "kinetic_energy": "Pr 94%"}, {"frequency_cm-1": 124, "symmetry": "Tu", "relative_intensity": 0, "raman_active": false, "kinetic_energy": "Pr 96%"}, {"frequency_cm-1": 131, "symmetry": "Tu", "relative_intensity": 0, "raman_active": false, "kinetic_energy": "Pr 98%"}, {"frequency_cm-1": 137, "symmetry": "Tg", "relative_intensity": null, "raman_active": true, "kinetic_energy": "Pr 96%"}, {"frequency_cm-1": 145, "symmetry": "Tu", "relative_intensity": 0, "raman_active": false, "kinetic_energy": "Pr 96%"}, {"frequency_cm-1": 147, "symmetry": "Eg", "relative_intensity": null, "raman_active": true, "kinetic_energy": "Pr 95%"}, {"frequency_cm-1": 172, "symmetry": "Au", "relative_intensity": null, "raman_active": false, "kinetic_energy": "Pr 94%"}, {"frequency_cm-1": 178, "symmetry": "Tg", "relative_intensity": null, "raman_active": true, "kinetic_energy": "Pr 94%"}, {"frequency_cm-1": 182, "symmetry": "Tu", "relative_intensity": 0, "raman_active": false, "kinetic_energy": "Pr 91%"}, {"frequency_cm-1": 183, "symmetry": "Eu", "relative_intensity": null, "raman_active": false, "kinetic_energy": "Pr 95%"}, {"frequency_cm-1": 184, "symmetry": "Tg", "relative_intensity": null, "raman_active": true, "kinetic_energy": "Pr 95%"}, {"frequency_cm-1": 222, "symmetry": "Tu", "relative_intensity": 0, "raman_active": false, "kinetic_energy": "Pr 99%"}, {"frequency_cm-1": 249, "symmetry": "Tu", "relative_intensity": 100, "raman_active": false, "kinetic_energy": "O 87%", "motion": "stretches Pr–O"}, {"frequency_cm-1": 266, "symmetry": "Au", "relative_intensity": null, "raman_active": false, "kinetic_energy": "O 95%", "motion": "stretches Pr–O"}, {"frequency_cm-1": 277, "symmetry": "Tu", "relative_intensity": 17, "raman_active": false, "kinetic_energy": "O 91%", "motion": "stretches Pr–O"}, {"frequency_cm-1": 280, "symmetry": "Tg", "relative_intensity": null, "raman_active": true, "kinetic_energy": "O 95%", "motion": "stretches Pr–O"}, {"frequency_cm-1": 283, "symmetry": "Tg", "relative_intensity": null, "raman_active": true, "kinetic_energy": "O 98%", "motion": "stretches Pr–O"}, {"frequency_cm-1": 291, "symmetry": "Tu", "relative_intensity": 16, "raman_active": false, "kinetic_energy": "O 94%", "motion": "stretches Pr–O"}, {"frequency_cm-1": 294, "symmetry": "Eg", "relative_intensity": null, "raman_active": true, "kinetic_energy": "O 98%", "motion": "stretches Pr–O"}, {"frequency_cm-1": 302, "symmetry": "Eu", "relative_intensity": null, "raman_active": false, "kinetic_energy": "O 97%", "motion": "stretches Pr–O"}, {"frequency_cm-1": 306, "symmetry": "Tu", "relative_intensity": 9, "raman_active": false, "kinetic_energy": "O 97%", "motion": "stretches Pr–O"}, {"frequency_cm-1": 319, "symmetry": "Tg", "relative_intensity": null, "raman_active": true, "kinetic_energy": "O 98%", "motion": "stretches Pr–O"}, {"frequency_cm-1": 322, "symmetry": "Tu", "relative_intensity": 74, "raman_active": false, "kinetic_energy": "O 93%", "motion": "stretches Pr–O"}, {"frequency_cm-1": 329, "symmetry": "Ag", "relative_intensity": null, "raman_active": true, "kinetic_energy": "O 98%"}, {"frequency_cm-1": 345, "symmetry": "Tg", "relative_intensity": null, "raman_active": true, "kinetic_energy": "O 97%", "motion": "stretches Pr–O"}, {"frequency_cm-1": 352, "symmetry": "Eu", "relative_intensity": null, "raman_active": false, "kinetic_energy": "O 96%", "motion": "stretches Pr–O"}, {"frequency_cm-1": 353, "symmetry": "Eg", "relative_intensity": null, "raman_active": true, "kinetic_energy": "O 97%", "motion": "stretches Pr–O"}, {"frequency_cm-1": 354, "symmetry": "Tu", "relative_intensity": 13, "raman_active": false, "kinetic_energy": "O 97%", "motion": "stretches Pr–O"}, {"frequency_cm-1": 355, "symmetry": "Tg", "relative_intensity": null, "raman_active": true, "kinetic_energy": "O 95%", "motion": "stretches Pr–O"}, {"frequency_cm-1": 371, "symmetry": "Ag", "relative_intensity": null, "raman_active": true, "kinetic_energy": "O 95%", "motion": "stretches Pr–O"}, {"frequency_cm-1": 389, "symmetry": "Tg", "relative_intensity": null, "raman_active": true, "kinetic_energy": "O 97%", "motion": "stretches Pr–O"}, {"frequency_cm-1": 396, "symmetry": "Au", "relative_intensity": null, "raman_active": false, "kinetic_energy": "O 97%", "motion": "stretches Pr–O"}, {"frequency_cm-1": 400, "symmetry": "Tu", "relative_intensity": 3, "raman_active": false, "kinetic_energy": "O 98%", "motion": "stretches Pr–O"}, {"frequency_cm-1": 415, "symmetry": "Tg", "relative_intensity": null, "raman_active": true, "kinetic_energy": "O 99%", "motion": "stretches Pr–O"}, {"frequency_cm-1": 420, "symmetry": "Tu", "relative_intensity": 1, "raman_active": false, "kinetic_energy": "O 99%", "motion": "stretches Pr–O"}, {"frequency_cm-1": 461, "symmetry": "Au", "relative_intensity": null, "raman_active": false, "kinetic_energy": "O 97%", "motion": "stretches Pr–O"}, {"frequency_cm-1": 491, "symmetry": "Tg", "relative_intensity": null, "raman_active": true, "kinetic_energy": "O 97%", "motion": "stretches Pr–O"}, {"frequency_cm-1": 511, "symmetry": "Tu", "relative_intensity": 7, "raman_active": false, "kinetic_energy": "O 96%", "motion": "stretches Pr–O"}, {"frequency_cm-1": 518, "symmetry": "Ag", "relative_intensity": null, "raman_active": true, "kinetic_energy": "O 100%", "motion": "stretches Pr–O"}, {"frequency_cm-1": 526, "symmetry": "Eg", "relative_intensity": null, "raman_active": true, "kinetic_energy": "O 100%", "motion": "stretches Pr–O"}, {"frequency_cm-1": 535, "symmetry": "Eu", "relative_intensity": null, "raman_active": false, "kinetic_energy": "O 97%", "motion": "stretches Pr–O"}, {"frequency_cm-1": 539, "symmetry": "Tg", "relative_intensity": null, "raman_active": true, "kinetic_energy": "O 97%", "motion": "stretches Pr–O"}]}, "structure": {"cell": {"a": 11.264}, "sites": [["Pr", "8a", 0, 0, 0], ["Pr", "24d", 0.2804, 0, 0.25], ["O", "48e", 0.1007, 0.1406, 0.6284]], "relaxed_in": "r²SCAN", "starting_structure": "a calculated one from the Materials Project"}, "ground_state": {"method": "r²SCAN", "program": "our DFT code", "energy_above_hull_meV_per_atom": 0, "magnetic_order_without_4f_moments": "none"}, "notes_on_the_results": {"notes": ["The Born charges, as means over directions and each element's atoms, are 3.89 for Pr and −2.59 for O. A line's dipole needn't follow from the mean Born charges, since their principal values run from 2.97 to 4.58 for Pr. A flat surface's strongest phonon polariton, at which the permittivity is −1, lies at 535 cm⁻¹, and most of its motion is that of lines of higher frequency than the one at 249 cm⁻¹."]}, "run_times": {"this_property": ["Our DFT code, r²SCAN DFPT Γ-point phonons, permittivity and Born charges with their ground state (40 atoms, 3×3×3 k-mesh): 14 min on 16 vCPUs (AMD EPYC)."]}}